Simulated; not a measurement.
{"formula": "SrCa4Se5", "space_group": "C2/m", "property": "Seebeck coefficient against doping and temperature", "of": {"carriers": "holes"}, "method": {"name": "Boltzmann equation at a constant relaxation time, on HSE06's bands with spin–orbit coupling, as our own script fitted them to its levels and r²SCAN's", "program": "The DFT code and BoltzTraP2 26.3.1", "known_error": "In our only tests with gaps over 1 eV in r²SCAN, on three oxides and TiCoSb, whose gaps reach 2.2 eV, it fell short of all 14 measured coefficients, typically by a third. Our checks add no k-points between the lines that a note describes, so a value can occasionally be off by several times what they show, above all where many bands cross near an edge, as in a supercell."}, "notes": ["Each mass is that of one parabolic band with as many holes and the same conductivity or Seebeck coefficient.", "The values without an axis are for grains of all orientations side by side. In so low a symmetry the axes are the conductivity's principal ones, which are found anew at each doping and temperature.", "While one sign of carrier conducts, the coefficient depends on how the relaxation time changes with energy, and not on its length. The second set of values has scattering in proportion to the density of states, which in doped crystals missed measurements by more, nearly always falling short, and sometimes had the wrong sign.", "The highest power factor is sought among the dopings of 10¹⁷ to 10²¹ per cm³ that give the coefficient the carriers' own sign, and leave the Fermi level within 0.5 eV of the gap.", "Doping only moves the Fermi level in the static crystal's bands, which is crude at 10²¹ per cm³. Phonon drag and polarons are left out, and whether the crystal can be so doped or so heated isn't calculated.", "The remaining notes are on the crystal's structure and ground state.", "The gap in r²SCAN+rVV10 is typically 20 to 30% too narrow, by our tests."], "values": {"net_doping_per_cm3": [1e+18, 1e+19, 1e+20, 1e+21], "seebeck_coefficient_microvolt_per_K": {"300 K": [484, 288, 114, 34], "600 K": [574, 377, 190, 66], "900 K": [633, 435, 244, 98]}, "seebeck_coefficient_with_scattering_by_density_of_states_microvolt_per_K": {"300 K": [434, 242, 77, 10], "600 K": [519, 322, 136, 21], "900 K": [570, 372, 181, 36]}, "seebeck_coefficient_by_axis_microvolt_per_K": {"best conducting": {"300 K": [null, null, 114, 34], "600 K": [574, 377, 190, 68], "900 K": [633, 435, 244, 102]}, "second": {"300 K": [484, 288, 114, 33], "600 K": [574, 377, 190, 67], "900 K": [634, 437, 246, 99]}, "third": {"300 K": [485, 289, 114, 34], "600 K": [575, 377, 190, 62], "900 K": [632, 434, 243, 91]}}, "conductivity_over_relaxation_time_1e18_per_ohm_m_s": {"300 K": [0.044, 0.44, 4.2, 30], "600 K": [0.04, 0.4, 3.9, 29], "900 K": [0.036, 0.36, 3.5, 28]}, "conductivity_over_relaxation_time_by_axis_1e18_per_ohm_m_s": {"best conducting": {"300 K": [null, null, 4.2, 30], "600 K": [0.041, 0.4, 3.9, 29], "900 K": [0.037, 0.36, 3.5, 28]}, "second": {"300 K": [0.044, 0.44, 4.2, 30], "600 K": [0.04, 0.4, 3.8, 29], "900 K": [0.036, 0.36, 3.5, 28]}, "third": {"300 K": [0.044, 0.43, 4.2, 30], "600 K": [0.04, 0.4, 3.8, 29], "900 K": [0.036, 0.36, 3.5, 27]}}, "fermi_level_below_the_valence_band_top_eV": {"300 K": [-0.08, -0.02, 0.08, 0.32], "600 K": [-0.22, -0.09, 0.05, 0.31], "900 K": [-0.38, -0.2, 0.0, 0.29]}, "conductivity_mass_in_electron_masses": {"300 K": [0.64, 0.65, 0.67, 0.93], "600 K": [0.7, 0.7, 0.73, 0.96], "900 K": [0.77, 0.78, 0.8, 1.0]}, "seebeck_mass_in_electron_masses": {"300 K": [0.93, 0.93, 0.91, 1.1], "600 K": [0.94, 0.94, 0.95, 1.1], "900 K": [0.98, 0.99, 1.0, 1.2]}, "highest_power_factor_over_relaxation_time_1e10_W_per_m_K2_s": {"300 K": 5.7, "600 K": 15, "900 K": 27}, "doping_at_that_power_factor_per_cm3": {"300 K": 7e+19, "600 K": 2e+20, "900 K": 5e+20}, "seebeck_coefficient_at_that_power_factor_microvolt_per_K": {"300 K": 142, "600 K": 135, "900 K": 128}, "gap_of_these_bands_eV": 2.83}, "structure": {"cell": {"a": 14.016, "b": 4.225, "c": 10.356, "beta": 119.49}, "sites": [["Sr", "2a", 0, 0, 0], ["Ca", "4i", 0.2005, 0, 0.7968], ["Ca", "4i", 0.4012, 0, 0.5994], ["Se", "2c", 0, 0, 0.5], ["Se", "4i", 0.203, 0, 0.3069], ["Se", "4i", 0.3953, 0, 0.1047]], "relaxed_in": "r²SCAN+rVV10", "starting_structure": "a calculated one from the Alexandria database"}, "ground_state": {"method": "r²SCAN+rVV10", "program": "dft", "energy_above_hull_meV_per_atom": 9, "magnetic_order": "none"}, "notes_on_the_results": {"notes": ["The bands are r²SCAN's, corrected by a fit to HSE06's own levels at 41 k-points. Near the edges the fit misses a point that is left out of it by about 1 meV, on average.", "The bands have a gap of 2.83 eV, against a gap of 2.38 eV in r²SCAN with spin–orbit coupling.", "Within 0.3 eV of their top, the valence bands have maxima at Γ (one valley, shared by 2 bands).", "The sums count the calculated bands' states within 1.2 eV of the band edges, with BoltzTraP2's limit on the Fermi function's argument (fd._FD_XMAX) set to 60. For the second set, our script finds the mean squared velocity at each energy in bins of 0.005 meV, on up to eight randomly shifted k-meshes.", "BoltzTraP2 interpolated the bands from 1,208 k-points that symmetry leaves distinct, and misses further points near the edges by about 1 meV. The crystal's lattice planes lie up to 9.0 Å apart, so each k-point near a band edge was put on a line of 12 across the zone, at right angles to those planes. As a check, the sums were repeated with lines of half as many, and with a Fourier series that is smoother from one line to the next, each time with other random shifts. That changes the given tables of Seebeck coefficients and conductivities by 5% or less, with a coefficient's size taken as at least 86 μV/K and at most 500. Any that it changes by over 5%, or doesn't give, is null, as is an axis's coefficient wherever its conductivity is. So is any mass or power factor that rests on one, or itself changes by over 10%, or whose best doping isn't settled."]}, "run_times": {"this_property": ["r²SCAN single point, 2 runs (10 atoms): 9 s (36 k-points) and 18 s (144 k-points) on 4 vCPUs (AMD EPYC).", "r²SCAN single point with band energies (10 atoms, 36 k-points, bands at 86 k-points): 12 s on 16 vCPUs (AMD EPYC).", "r²SCAN single point with band energies (10 atoms, 36 k-points, bands at 53 k-points): 17 s on 4 vCPUs (AMD EPYC).", "r²SCAN+SOC single point with band energies, 7 runs (10 atoms, 36 k-points): from 6 s (bands at 11 k-points) to 57 s (bands at 82 k-points) on 16 vCPUs, summing to 3.5 min.", "Gaussian-process model of a hybrid's correction to the bands, 3 runs: 1 to 2 s each on 4 vCPUs (AMD EPYC), summing to 5 s.", "HSE06+SOC single point with band energies, 3 runs (10 atoms, 24 k-points, light settings): from 54 s (bands at 9 k-points) to 2.8 min (bands at 12 k-points) on 16 vCPUs, summing to 6.1 min.", "r²SCAN+SOC single point with band energies, 7 runs (10 atoms, 36 k-points): from 66 s (bands at 111 k-points) to 1.8 min (bands at 112 k-points) on 16 vCPUs (Intel Xeon), summing to 10 min.", "BoltzTraP2, band interpolation and Boltzmann transport, 3 runs (10 atoms, 9 bands): from 19 s (1,208 irreducible k-points) to 24 s (972 irreducible k-points) on 4 vCPUs (Intel Xeon), summing to 65 s.", "BoltzTraP2, band interpolation and search for valleys (10 atoms, 9 bands, 435 irreducible k-points): 5 s on 4 vCPUs (Intel Xeon).", "Together these used 5.5 vCPU-hours."]}}